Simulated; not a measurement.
{"formula": "Y3Cu9Zn2", "space_group": "Immm", "property": "electric field gradients and quadrupole couplings", "method": {"name": "r²SCAN", "program": "dft", "known_error": "In our tests on 74 crystals, 83 quadrupole couplings of various elements lay typically 10% from the measured ones, and within 25% four times in five, though small ones can be far off."}, "notes": ["The gradients are for atoms at rest. Vzz is the tensor's principal value of largest size. A coupling is the size of eQVzz/h, for the isotope's tabulated quadrupole moment Q (Stone, IAEA, INDC(NDS)-0833, 2021). A site's number counts its element's sites in the structure's order."], "caution": "Some of these results are doubtful; see the notes after them.", "values": {"sites": {"Y1": {"Vzz_1e21_V_per_m2": 3.31, "asymmetry": 0.04}, "Y2": {"Vzz_1e21_V_per_m2": -5.06, "asymmetry": 0.81}, "Cu1": {"Vzz_1e21_V_per_m2": 1.52, "asymmetry": 0.02, "Vzz_axis": "along a", "isotope": "63Cu", "quadrupole_coupling_size_MHz": 8.07, "highest_NQR_line_MHz": 4.03}, "Cu2": {"Vzz_1e21_V_per_m2": 3.82, "asymmetry": 0.32, "Vzz_axis": "at 79° to its shortest bond (to Cu)", "isotope": "63Cu", "quadrupole_coupling_size_MHz": 20.3, "highest_NQR_line_MHz": 10.3}, "Cu3": {"Vzz_1e21_V_per_m2": -2.85, "asymmetry": 0.27, "Vzz_axis": "at 37° to its shortest bond (to Zn)", "isotope": "63Cu", "quadrupole_coupling_size_MHz": 15.2, "highest_NQR_line_MHz": 7.67}, "Zn": {"Vzz_1e21_V_per_m2": 4.66, "asymmetry": 0.39, "isotope": "67Zn", "quadrupole_coupling_size_MHz": 13.7, "highest_NQR_line_MHz": 4.01}}}, "structure": {"cell": {"a": 4.166, "b": 8.687, "c": 12.212}, "sites": [["Y", "2a", 0, 0, 0], ["Y", "4i", 0, 0, 0.2997], ["Cu", "2d", 0.5, 0, 0.5], ["Cu", "8l", 0, 0.283, 0.1249], ["Cu", "8l", 0, 0.355, 0.3277], ["Zn", "4h", 0, 0.205, 0.5]], "relaxed_in": "r²SCAN", "starting_structure": "a calculated one from the Alexandria database"}, "ground_state": {"method": "r²SCAN", "program": "dft", "energy_above_hull_meV_per_atom": 33, "magnetic_order": "none"}, "notes_on_the_results": {"notes": ["At Cu1, a coarser mesh of k-points changes the gradient by 10%.", "By Löwdin's projections, Cu1's d orbitals hold 9.78 electrons, and dxy + dx²−y² − (dxz + dyz)/2 − dz² is −0.01, with z along the axis of Vzz; Cu2's d orbitals hold 9.76 electrons, and dxy + dx²−y² − (dxz + dyz)/2 − dz² is +0.01, with z along the axis of Vzz; Cu3's d orbitals hold 9.75 electrons, and dxy + dx²−y² − (dxz + dyz)/2 − dz² is 0.00, with z along the axis of Vzz. These counts move charge from anions to cations, so they compare only between sites with like neighbours, and to about 0.03 electron. A positive imbalance makes Vzz more positive, but uneven p orbitals, which aren't counted, often outweigh it.", "At Y1, Y2 and Zn, a coarser mesh of k-points may change the gradient by up to a quarter, or by 0.04 × 10²¹ V/m² where it is small.", "Where the asymmetry is near 1, Vzz's sign and axis say little."]}, "run_times": {"this_property": ["r²SCAN single point with electric field gradients, 2 runs (14 atoms): 22 s (400 k-points) and 53 s (864 k-points) on 16 vCPUs (Intel Xeon).", "r²SCAN single point (14 atoms, 400 k-points): 30 s on 16 vCPUs (Intel Xeon).", "Together these used 28 vCPU-minutes."]}}